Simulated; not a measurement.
{"formula": "MnV5(PO4)6", "space_group": "P1", "property": "effective masses", "method": {"name": "r²SCAN+U without spin–orbit coupling or phonons, as the bare bands' conductivity masses, averaged over each edge's carriers at 300 K", "program": "The DFT code and BoltzTraP2 26.3.1"}, "notes": ["A carrier's mass is the harmonic mean over directions.", "The distance to the next band is the least at one k-point, among the states within 0.1 eV of the edge.", "A density-of-states mass is that of one band with both spins which would hold as many carriers.", "The moments are held in their order, which a real crystal may have lost at 300 K. Another order, even of nearly the same energy, can halve or double a heavy mass.", "Values are capped at 50 mₑ. A heavier mass is only rough, and the interpolation's noise can make it far too light.", "These masses can depend strongly on the U, and with the same U two codes differed by a quarter in one of our tests. Real carriers in such a crystal may hop as small polarons, which are left out.", "Coordinates of k are in the reciprocal axes of the conventional cell.", "The remaining notes are on the crystal's structure and ground state.", "In our tests on oxides, the gap in r²SCAN with a U missed measured ones by 0.5 eV on average, and was about as often too wide as too narrow.", "r²SCAN+U can choose the wrong magnetic order, or give one to a crystal that really has none.", "With a U, an order of the d orbitals can distort a crystal far more than it really does."], "caution": "Some of these results are doubtful; see the notes after them.", "values": {"electron_mass_mₑ": "over 50", "electron_masses_by_direction_mₑ": {"at 7° from [10−1]": 39, "at 16° from [1−11]": "over 50", "at 12° from b": "over 50"}, "electron_density_of_states_mass_mₑ": 12, "effective_density_of_conduction_states_at_300_K_per_cm3": 1e+21, "conduction_bottom_at": "zone-boundary point k = (0, 0, 0.5)", "distance_to_the_next_conduction_band_of_its_spin_eV": 0.42, "distance_to_the_conduction_bottom_of_the_other_spin_eV": 1.31, "hole_mass_mₑ": 30, "hole_masses_by_direction_mₑ": {"at 4° from [110]": 18, "at 22° from [01−1]": 32, "at 23° from [1−1−1]": "over 50"}, "hole_density_of_states_mass_mₑ": 13, "effective_density_of_valence_states_at_300_K_per_cm3": 1.2e+21, "valence_top_at": "zone-boundary point k = (0.5, 0, 0)", "distance_to_the_next_valence_band_of_its_spin_eV": 0.01, "distance_to_the_valence_top_of_the_other_spin_eV": 0.2}, "structure": {"cell": {"a": 8.341, "b": 8.349, "c": 8.448, "alpha": 61.4, "beta": 61.53, "gamma": 61.85}, "sites": [["Mn", "1a", 0, 0, 0], ["V", "1a", 0.208, 0.207, 0.2075], ["V", "1a", 0.3523, 0.3547, 0.3525], ["V", "1a", 0.4996, 0.4989, 0.4961], ["V", "1a", 0.7095, 0.7117, 0.7105], ["V", "1a", 0.8539, 0.8537, 0.8515], ["P", "1a", 0.103, 0.4026, 0.8012], ["P", "1a", 0.3086, 0.8978, 0.5976], ["P", "1a", 0.4033, 0.803, 0.1017], ["P", "1a", 0.5991, 0.3077, 0.8949], ["P", "1a", 0.8006, 0.1027, 0.4004], ["P", "1a", 0.8996, 0.6, 0.3063], ["O", "1a", 0.0347, 0.2568, 0.8194], ["O", "1a", 0.1015, 0.441, 0.287], ["O", "1a", 0.109, 0.8971, 0.7487], ["O", "1a", 0.1692, 0.3503, 0.9639], ["O", "1a", 0.2581, 0.823, 0.0333], ["O", "1a", 0.2638, 0.4307, 0.6013], ["O", "1a", 0.2891, 0.1008, 0.4416], ["O", "1a", 0.3496, 0.9657, 0.1708], ["O", "1a", 0.3678, 0.7433, 0.5137], ["O", "1a", 0.4283, 0.6021, 0.2623], ["O", "1a", 0.4419, 0.2872, 0.0953], ["O", "1a", 0.4614, 0.8603, 0.6697], ["O", "1a", 0.5174, 0.3661, 0.7398], ["O", "1a", 0.6001, 0.2626, 0.4282], ["O", "1a", 0.6064, 0.7957, 0.9477], ["O", "1a", 0.6692, 0.4628, 0.86], ["O", "1a", 0.7428, 0.5152, 0.3633], ["O", "1a", 0.7505, 0.108, 0.8978], ["O", "1a", 0.7926, 0.9458, 0.6007], ["O", "1a", 0.8214, 0.0371, 0.2542], ["O", "1a", 0.8614, 0.6664, 0.461], ["O", "1a", 0.9013, 0.7508, 0.1087], ["O", "1a", 0.9475, 0.6058, 0.7909], ["O", "1a", 0.9646, 0.1717, 0.35]], "relaxed_in": "r²SCAN+U (U = 1.7 eV on Mn and 1 eV on V)", "starting_structure": "a calculated one from the Alexandria database"}, "ground_state": {"method": "r²SCAN+U", "program": "dft", "energy_above_hull_meV_per_atom": 65, "magnetic_order": "ferrimagnetic", "kind_of_order_is_decided_in_this_method": false}, "notes_on_the_results": {"notes": ["Electrons, whose edge lies at the zone-boundary point k = (0, 0, 0.5): 39.4 mₑ at 7° from [10−1], 150 at 16° from [1−11] and 250 at 12° from b, with a harmonic mean of 83. Their density-of-states mass, that of one band with both spins which would hold as many carriers as all their valleys do, is 12.0 mₑ. At the edge's own wavevector, the next band of its spin lies 0.48 eV higher. Among the states within 0.1 eV of the edge, that vertical distance falls to about 0.42 eV. The other spin's edge lies about 1.31 eV higher.", "The valence band comes within 0.02 eV of its top at the zone-boundary point k = (0, 0, 0.5) too.", "Holes, whose edge lies at the zone-boundary point k = (0.5, 0, 0): 17.8 mₑ at 4° from [110], 31.5 at 22° from [01−1] and 74 at 23° from [1−1−1], with a harmonic mean of 29.6. Their band comes within 0.02 eV of that edge at the zone-boundary point k = (0, 0, 0.5), where the gap counts as direct. Their density-of-states mass, that of one band with both spins which would hold as many carriers as all their valleys do, is 13.0 mₑ. At the edge's own wavevector, the next band of its spin lies 0.06 eV lower. Among the states within 0.1 eV of the edge, that vertical distance falls to about 0.01 eV. The other spin's edge lies about 0.20 eV lower.", "HSE06 puts a band edge in another valley, so the masses may differ from these.", "The gap of these bands, 0.18 eV, is well under HSE06's, 0.80, but HSE06 can overstate the gaps of such compounds, so either may be the nearer.", "The real crystal may be a metal, without these band edges.", "The remaining notes are on the crystal's structure and ground state.", "The crystal's relaxation began in space group R3 with 36 atoms in the primitive cell, and didn't keep that symmetry.", "The magnetic order is undecided, since the lowest states are too close to rank with confidence."], "on_the_method": {"known_error": "We have no test on magnets or on bands as narrow as its electrons' and holes', whose masses depend strongly on the functional and the U, and whose real carriers often hop as small polarons."}}, "run_times": {"this_property": ["r²SCAN+U single point with band energies, 5 runs (36 atoms, 5×5×5 k-mesh, spin-polarised): from 1.7 min (bands at 2 k-points) to 5.5 min (bands at 320 k-points) on 16 vCPUs (AMD EPYC), summing to 19 min.", "BoltzTraP2, band interpolation and Boltzmann transport (36 atoms, 9 bands, 332 irreducible k-points): 4 s on 4 vCPUs (Intel Xeon).", "Together these used 5.0 vCPU-hours."]}}